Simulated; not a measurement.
{"formula": "Zr3Rh2In3", "space_group": "P-62m", "property": "optical response and colour of a metal", "method": {"name": "r²SCAN", "program": "dft", "known_error": "In our tests on 21 metals, its reflectance near 633 nm missed the measured one by 4 percentage points in the median, but by 19 to 28 in copper, TiN and AuAl₂, and in an earlier test by 38 in VN."}, "notes": ["The spectrum is that of independent particles, without local fields or spin–orbit coupling. The free electrons' damping isn't calculated, but taken as 0.1 eV. The transitions between bands are smeared by 0.1 eV, and their lifetimes, which would smooth peaks and dips, are left out.", "A reflectance is a flat surface's at normal incidence, and the colour is that of its mirror reflection in daylight. They and ε are means over polarisations. The film is free-standing and has that mean ε, and the sunlight is AM1.5G. The sphere is far smaller than the wavelength, and a value for a range is a mean over photon energy.", "The lowest plasmon is taken as the first energy at which ε₁ rises through zero with an ε₂ under 2, or under 5 if that zero is sharp. The strongest peak of energy loss can lie far higher. Over 8 eV ε₁ often grazes zero, so the plasmon can be many eV wide, and another zero could have counted. Its energy hasn't been tested against measurement."], "structure": {"cell": {"a": 7.439, "c": 3.344}, "sites": [["Zr", "3f", 0.4235, 0, 0], ["Rh", "2d", "1/3", "2/3", 0.5], ["In", "3g", 0.7673, 0, 0.5]], "relaxed_in": "r²SCAN", "starting_structure": "a calculated one, made by putting other elements into a structure from the Materials Project or the Crystallography Open Database and relaxing it with the learned potential PET-OMat"}, "values": {"unscreened_plasma_energy_of_free_electrons_eV": 3.48, "least_unscreened_plasma_energy_over_polarisations_eV": 2.55, "polarisation_of_plasmon_and_onset": "along c", "lowest_plasmon_eV": 14.14, "interband_onset_eV": null, "reflectance_percent": {"450 nm": 51, "550 nm": 56, "633 nm": 57, "650 nm": 58}, "permittivity_at_633_nm": {"ε1": -0.02, "ε2": 25}, "interband_ε2": {"0.5 eV": 53, "0.75 eV": 38, "1 eV": 40, "1.25 eV": 35, "1.5 eV": 31, "2 eV": 24, "3 eV": 16, "5 eV": 9.5}, "plasmonic_quality_−ε1/ε2_at_633_nm": 0.0, "colour_CIELAB": {"L*": 79, "a*": 2, "b*": 4, "C*": 5}, "sunlight_absorbed_by_an_opaque_piece_percent": 42, "daylight_through_a_10_nm_film_percent": 21, "width_of_hyperbolic_range_eV": 0.0, "absorption_of_a_small_sphere_in_water_um2_per_um3": {"400 to 700 nm": 14, "700 to 1350 nm": 4.1}, "mean_interband_ε2_from_800_to_2500_nm": 39}, "ground_state": {"method": "r²SCAN", "program": "dft", "energy_above_hull_meV_per_atom": 0, "magnetic_order": "none"}, "notes_on_the_results": {"notes": ["The free electrons' plasma energy is 3.48 eV (2.5 across c and 4.8 along c). The plasmon is given for light polarised along c, where the crystal conducts best. That polarisation's ε₁ first rises through zero at 0.99 eV, but with an ε₂ of 33 that is too damped to count as a plasmon. The lowest zero that is sharp, or has little loss, is the plasmon at 14.14 eV.", "Up to 8 eV, the mean ε₂ of the transitions between bands has local peaks of 52 at 0.5 eV and 18 at 4.2 eV. For light polarised along c, the ε₂ of the transitions between bands is already over 1 at 0.3 eV, the lowest energy that is looked at, so no onset is given. A clear window, in which it stays under 1 just above the plasmon, is looked for only where the plasmon lies under 5 eV.", "At 633 nm, by axis, ε is 0.18 + 25i across c and −0.43 + 23i along c.", "The absorption of a small sphere of it in water has no strong, clear peak between 0.5 and 5 eV, but rises to 53 μm² per μm³ by 5 eV. The sphere's plasmon needs ε₁ near −3.5 and a small ε₂.", "From 2.58 eV to 3.44 eV, ε₁ is negative for one polarisation and positive for another, and that is the widest of several such stretches. But to count as hyperbolic it has to be larger in size than ε₂ in both, and no such range is 0.05 eV wide. Within that stretch it comes nearest at 2.68 eV, where ε is −2.2 + 18i across c and 3.2 + 16i along c."]}, "run_times": {"this_property": ["r²SCAN single point with independent-particle optics (8 atoms, 468 k-points, 72 empty bands, k·p interpolation between the k-points): 48 min on 4 vCPUs (AMD EPYC)."]}}